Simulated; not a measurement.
{"formula": "C16H16O2S", "space_group": "P-1", "property": "orbital make-up of the electronic states", "method": {"name": "r²SCAN+rVV10, with Löwdin's projections of the states", "program": "our DFT code", "known_error": "In our tests on 61 crystals, our DFT code and VASP agreed within 0.05 eV on a centre and 1 point on a share nine times in ten, but another choice of orbitals often changes a share by 10 to 60% of itself, and typically moves a centre by 0.1 eV, or by 0.3 for an early metal's d and 0.7 for a metal's p."}, "notes": ["Our DFT code projects the states on free atoms' orbitals, made orthogonal by Löwdin's method, and our own script averages over energy, so counts and shares are approximate.", "A shell's centre is the mean energy of the middle 80% of its filled states, over all its element's atoms, and its marks are the means around their 10% and 90% points. Its count includes its share of the bonds, so a formally empty shell has one too.", "What a shell has below the lowest energy that is counted, as in the 2s bands of N, O and F, is left out, so its count can be short.", "Energies are from the valence-band top, and states are counted down to −12 eV. A shell may have gaps between its marks, so its centre is a mean and needn't be a level. Weight in a distant band can pull a mark far out, and the centre too.", "The shares of the highest filled and the lowest empty state are means over any states that are degenerate with them. Those within 0.3 eV can differ, since a flatter band nearby can outweigh that state.", "The rest of the states lies in shells that aren't named, such as most elements' outer s, or in no orbital, as between the atoms.", "The remaining notes are on the crystal's structure and ground state.", "In a crystal of molecules, the gap in r²SCAN+rVV10 was typically 35 to 45% narrower than by G₀W₀ in our tests."], "structure": {"cell": {"a": 7.464, "b": 8.013, "c": 11.378, "alpha": 85.6, "beta": 83.23, "gamma": 71.89}, "sites": [["C", "2i", 0.0401, 0.4417, 0.2149], ["C", "2i", 0.0661, 0.709, 0.0517], ["C", "2i", 0.1128, 0.3067, 0.9075], ["C", "2i", 0.1275, 0.4417, 0.8225], ["C", "2i", 0.2151, 0.4595, 0.1726], ["C", "2i", 0.2299, 0.5946, 0.0912], ["C", "2i", 0.2395, 0.9971, 0.3492], ["C", "2i", 0.237, 0.7051, 0.4436], ["C", "2i", 0.2516, 0.8723, 0.455], ["C", "2i", 0.246, 0.4025, 0.5194], ["C", "2i", 0.2571, 0.5818, 0.5377], ["C", "2i", 0.2781, 0.9176, 0.5656], ["C", "2i", 0.2801, 0.1799, 0.9535], ["C", "2i", 0.2945, 0.7996, 0.6638], ["C", "2i", 0.2893, 0.629, 0.6485], ["C", "2i", 0.307, 0.8654, 0.7815], ["H", "2i", 0.0316, 0.3361, 0.2784], ["H", "2i", 0.0731, 0.8148, -0.0118], ["H", "2i", 0.0937, 1.0476, 0.3258], ["H", "2i", 0.1361, 0.3705, 0.5808], ["H", "2i", 0.168, 0.9525, 0.8141], ["H", "2i", 0.2862, 0.1085, 0.3662], ["H", "2i", 0.2143, 0.6684, 0.3578], ["H", "2i", 0.2136, 0.3947, 0.4294], ["H", "2i", 0.2862, 0.0483, 0.577], ["H", "2i", 0.3416, 0.367, 0.2045], ["H", "2i", 0.3668, 0.6104, 0.0603], ["H", "2i", 0.4053, 0.9431, 0.7733], ["H", "2i", 0.3268, 0.9301, 0.2725], ["H", "2i", 0.3803, 0.3023, 0.5338], ["H", "2i", 0.3685, 0.969, 0.0479], ["H", "2i", 0.3495, 0.7598, 0.8483], ["O", "2i", 0.2453, 0.0575, 0.029], ["O", "2i", 0.4429, 0.1852, 0.9227], ["S", "2i", 0.3486, 0.4628, 0.763]], "relaxed_in": "r²SCAN+rVV10", "starting_structure": "a measured one from the Crystallography Open Database"}, "values": {"filled_shells": {"C 2p": {"electrons_per_atom": 2.8, "centre_eV": -4.78, "lower_mark_eV": -8.8, "upper_mark_eV": -1.2}, "H 1s": {"electrons_per_atom": 0.6, "centre_eV": -5.31, "lower_mark_eV": -9.3, "upper_mark_eV": -3.1}, "O 2p": {"electrons_per_atom": 4.6, "centre_eV": -4.69, "lower_mark_eV": -8.8, "upper_mark_eV": -1.8}, "S 3p": {"electrons_per_atom": 3.9, "centre_eV": -2.67, "lower_mark_eV": -6.9, "upper_mark_eV": -0.1}}, "shares_within_0.3_eV_of_the_valence_band_top_percent": {"S 3p": 51, "C 2p": 45, "O 2p": 2, "H 1s": 1, "the rest": 2}, "shares_within_0.3_eV_of_the_conduction_band_bottom_percent": {"C 2p": 74, "O 2p": 18, "S 3p": 3, "H 1s": 1, "the rest": 4}, "shares_of_the_highest_filled_state_percent": {"S 3p": 55, "C 2p": 41, "O 2p": 2, "H 1s": 1, "the rest": 2}, "shares_of_the_lowest_empty_state_percent": {"C 2p": 73, "O 2p": 18, "S 3p": 3, "the rest": 5}}, "ground_state": {"method": "r²SCAN+rVV10", "program": "our DFT code", "energy_above_hull_meV_per_atom": 130, "magnetic_order": "none"}, "notes_on_the_results": {"notes": ["The remaining notes are on the crystal's structure and ground state.", "Its volume ends 7% smaller than in the measured structure from which it began. The calculation leaves out thermal and zero-point expansion."]}, "run_times": {"this_property": ["Our DFT code, r²SCAN+rVV10 single point with density of states (70 atoms, 48 k-points, 320-point k-mesh for the density of states): 2.5 min on 16 vCPUs (AMD EPYC)."]}}